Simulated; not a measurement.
{"film": "TiSi2", "face": "C54-TiSi₂(131)", "precursor": "Ti(CH3)Cl3", "co_reactants": ["SiH2Cl2"], "about": "A calculated cycle of thermal atomic layer deposition (ALD), in growth on one face of the film itself, so it says nothing of nucleation on another material. Its values are calculated, and use a measurement only where they say so. The precursor and the process may never have been tried, and volatility wasn't calculated. * marks an adsorbed species, (g) a gas and (s) a solid. Formulas show which atoms are joined, and no multiple bonds.", "caveat": "In rev-vdW-DF2's tests of this slab with Cl, CO and an adatom, a finer k-mesh than the energies' moved an energy of adsorption by up to 0.01 eV (0.8%), a wider cell (where the site was the same) by 0.008 eV (0.5%), and more held layers by 0.01 eV (0.7%), where the percentages are of those energies' mean size. By rev-vdW-DF2's static energies this ending would take up more Si even at the film's Si-poor limit, so a lone fragment here binds to a face that would probably be partly covered. The film is taken to be this form of the crystal, though it may grow in another, or be amorphous.", "series": ["Thermal ALD on C54-TiSi₂(131) with SiH2Cl2, in which the metal's precursor changes", "Thermal ALD on C54-TiSi₂(131) from Ti(CH3)Cl3, in which the co-reactant changes", "Thermal ALD from Ti(CH3)Cl3 and SiH2Cl2, in which the film or its face changes"], "conditions": "Ti(CH3)Cl3 at 10 Pa for 2 s, then SiH2Cl2 at 100 Pa for 10 s, each followed by 5 s in vacuum.", "method": {"slab": "The slab was cut from the crystal at rev-vdW-DF2's lattice (a = 4.805, b = 8.267, c = 8.541 Å), and is 7.5 Å thick, with its lowest 50% of atoms held and Si and Ti outermost. In rev-vdW-DF2 its surface energy is 10% above that of the lowest face that was tried, (111), at chemical potentials midway between those of the film's equilibria with its two neighbouring solids.", "dft": "Plane-wave PAW DFT in our DFT code. Each adsorbed fragment and each step was calculated alone on a slab about 11 to 14 Å wide. Learned potentials proposed poses and paths, and rev-vdW-DF2 gave the structures and the adsorbates' harmonic vibrations. r²SCAN+rVV10, optB88-vdW and RPBE are single points on those. optB88-vdW is close kin to rev-vdW-DF2, so their agreement shows little. RPBE has no dispersion, and can leave a molecule unbound on those structures, which acts as a false barrier to its landing, so its kinetics means little for bulky precursors.", "network": "The steps were listed by rule: the loss of each ligand, the scissions of small fragments, chosen transfers of H and of ligands, and the ways to volatile products. A step outside that list may be faster. A metal complex or silane that any of our cycles doses is taken only in the pose in which it lands, even where a step makes it on the face. Some have a form that is lower by 0.2 to about 2 eV, so such a step can be far too slow. No step here joins C* to C2*, which can matter. ", "rates": "Harmonic transition-state theory, on the adsorbates' own modes less a saddle's lowest, with those under 50 cm⁻¹ raised to that, and ideal gases with their full entropy. There's no tunnelling, and equivalent paths count once. Diffusion and a molecule's landing in its adsorbed state are assumed to have no barrier. An atom joins or leaves a solid, with no barrier, as a bare adatom. On a flat face a lone one usually lies well above the solid, so the last ligand may leave more easily at a real step or island. A metal atom can also do so with one of the face's O, as at a kink, and in a further run with one halogen. Either can give etching, which may or may not be real. Where DFT's layers of a compound film's own elements, or of Al or Zn, gather into islands, atoms also pass straight between those and the solids, which can speed etching as well as growth, though a step's values are a lone adatom's. Other atoms first have to leave theirs.", "simulation": "Our own mean-field rate equations, with 15 sites a nm² and nothing fitted to measurements, ran from the clean face for up to 100 cycles. Residues can go on building up for thousands, so even a growth that isn't marked as still changing may later fall, or stop. By-products never return, one with a metal, Si or B but no C or H leaves no faster than its vapour pressure in that functional allows (where it isn't also a reactant, and the calculated solids and 100 Pa of O2 can make it up; RPBE's is often many powers of ten above the others', and can give false etching), and the face keeps its structure. In a cycle, residues stay on top and block the face, and a solid that their chemical potentials favour is only noted. The precursor was also run by itself, on the steps that all its cycles on this face share, and once more with its metal's carbides, nitrides, oxides and phosphides free to grow and one atomic layer of the film within reach. Any carbon of its own can also become graphite, with no barrier, in a third such run, and in no other. In those three its own O, and its N except on a nitride, are crowded as its other fragments are. No other solid has a surface of its own, so the model can miss the growth of an oxide that ends a real window. The cycles ended sooner only where they repeated exactly, or were very slow to integrate. Any others are marked as still changing if their deposit varied by over 5% plus 0.005 atoms a nm² in the last 30, unless they swing. A swing's mean can depend on the time steps. The metal and each calculated compound of the film's two elements can grow, with no barrier to nucleation or to mixing, though a bare metal atom reaches a compound only through its pure solid, and one atomic layer of the earlier film can react in each cycle, or in the whole of a reactant's run by itself. Many windows rest on that depth. Si or B that nothing takes up stays adsorbed, so its dose limits itself by assumption. Bare foreign adatoms that are under 1e-20 a site name no solid, unless the face also holds islands of them, or bare carbon chains.", "crowding": "A fragment's binding weakens as in DFT's layers of it, or of one with the same two or more atoms other than H, and steeply beyond the densest, which a small cell can make too sharp for a large ligand. Any other, and NH3, is raised by the layer's spreading pressure times its van der Waals footprint, and if it's volatile by at most its binding. Any attraction in DFT's layers is left out, unless single atoms gather into islands. A gas with a calculated vapour pressure counts as volatile above 1e-4 Pa, a sharp switch that can itself start or stop the growth. Only this cycle's own layers lend their curves, so another cycle on this face may crowd the same fragment differently. A molecule that may lie on top of the layer takes almost no room, so one that evaporates slowly can pile up past a layer. A metal complex's saddle is raised as its reactants are, and any other by the mean of its two sides. There are no hydrogen bonds between unlike species, so NH3 and H2O are hindered too much. In 5678 of our rev-vdW-DF2 calculations of a fragment or a saddle in a layer of another, made after this rule was chosen, the mean rise was 0.52 eV, and 0.80 eV by this rule, whose mean error was 0.50 eV (77% of the rises' mean size). 40% of those layers were of O, CO, Cl or F, and 75% on pure metals. A full layer can jam, since a step's products need their whole size in it, which can give a false lack of growth. Growth can be very sensitive to those sizes: making one residue 7% smaller cut one cycle's a hundredfold, and giving fragments that differ only in H their own sizes, in place of one, moved some onsets by over 200 K, in several functionals alike. The model also assumes that H crowds only H, that bare metal atoms crowd only each other, that a co-reactant's own O, N, halogen, Si, B, Al or Zn species crowd only each other (but for O beside a halide or oxide precursor), and that all the rest crowd each other. In DFT's layers those groups do crowd each other. The assumption stands in for a real layer's defects and for reactions on top of it, so the groups' amounts can add up to more than a real face holds. One further run has a single group."}, "checks_against_measurements": ["This model missed our pass mark against published processes (70% of each outcome right, and temperatures within 50 K, better than guessing their median and 75% in order). So did an earlier version, whose cases guided its changes. It ran at its own doses, on flat faces, and is fitted to no case, but wasn't built blind to any. Growth counted, self-limited or not, at any temperature that the paper tried, unless one foreign solid stayed favoured. The figures are rev-vdW-DF2's. Its new cases are too few for a pass. Of 6 processes that grew the metal, it grew it in 3, but all of those are just old cases with one more dose. In 6 that grew an oxide or a nitride, it grew no metal, but nothing else either. For 7 precursors, its temperatures of decomposition were a mean 219 K from the published ones (42% of the absolute temperature; +162 K with its sign), or 120 K (23%; +40 K) if their carbon can become graphite, against 85 K for guessing their median. Many of the published ones are only upper bounds, and one is disputed. On the old cases, which are no test of the changes, it grew the metal in 19 of the 24 that did (RPBE in 4, and rev-vdW-DF2 in 2 if every adsorbate crowds every other), and wrongly in 3 of the 11 that didn't. It was off by 78 K (16%; +58 K) in 18 lowest reported temperatures of growth, against 47 K for guessing, and by 267 K (50%; +255 K) in 8 of decomposition, or 126 K (24%; +37 K) with graphite, against 86 K. Temperatures outside 50 to 650 °C count as those ends, and without graphite 9 of the 15 precursors didn't decompose below 650 °C. Most of the processes that grew the metal burn the ligands of Ru, Rh or Ir, and none confirms the model's growth from a chloride, or of a silicide or an aluminide.", "The model also missed our pass mark on published processes for Co, Cu, Ni, Pt, W and four nitrides, with no silicide or aluminide among them. They were listed beforehand, but the model was then changed after runs on closely related cycles, and a few weren't calculated. In rev-vdW-DF2 it grew the metal in 13 of 15 that did (7 if every adsorbate crowds every other, and 4 in RPBE), though two of those were only a Cu precursor's own decomposition. The count stayed at 13 until more of nitrogen's steps were added, which made it 14, but that came after these results had been seen, so the gain is no test. It grew the metal in just 2 of 12 more that had been set aside as poorer tests. It grew a conducting nitride in 2 of 10 that did, and only from 450 °C. Of 28 that gave an oxide, another nitride or nothing, it wrongly grew the conductor in 11 (4 with that crowding), and nothing in 14. With O₂ or O₃ as the only co-reactant, all 12 processes of Co, Cu, Ni and W really gave oxides, but it gave the metal in 7. It was off by a mean 122 K (23% of the absolute temperature; +89 K with its sign) in 11 lowest reported temperatures of growth, most of all on the nitrides, against 79 K for guessing their median. In 11 temperatures of decomposition, many only bounds and none on Cu or Ni, it was off by 264 K (51%; +264 K), or 135 K (26%; +84 K) with graphite, against 66 K. Those figures count as 650 °C the 2 that didn't grow below that, and the 7 that didn't decompose (1 with graphite).", "Against the tabulated enthalpies of 26 whole reactions of 12 precursors (halides, carbonyls and RuO₄), for each molecule of precursor, the mean absolute error was 1.57 eV (47% of the mean size) in rev-vdW-DF2, 1.59 (47%) in r²SCAN+rVV10, 1.94 (57%) in optB88-vdW and 1.76 (52%) in RPBE. Every one was too far uphill in every method, so the methods' spread doesn't show this error. VASP repeated three of them in all but RPBE, and was a further 0.05 to 0.36 eV uphill (2% to 13% of the error). In rev-vdW-DF2, 93 differences between them of over 0.3 eV (5.1 on average) were 15% off, and 95% had the right sign. So rev-vdW-DF2 missed our pass mark (0.5 eV and 15%). For 3 that burn two precursors' ligands, the mean absolute error was 5.53 eV (8.9% of the mean size) in rev-vdW-DF2, 4.46 (7.1%) in r²SCAN+rVV10, 5.67 (9.1%) in optB88-vdW and 4.88 (7.8%) in RPBE. So rev-vdW-DF2 missed our pass mark (the same).", "Against 15 barriers of small molecules on Ru, Rh, Ir and NiAl, derived from measurements (three are those of functionals that match molecular beams, one of them RPBE), the mean absolute error was 0.41 eV (46% of the mean size) in rev-vdW-DF2, 0.50 (55%) in r²SCAN+rVV10, 0.35 (39%) in optB88-vdW and 0.16 (18%) in RPBE. On average rev-vdW-DF2 put the 7 from the gas 0.56 eV (77%) too low, the 5 splittings on the surface 0.29 eV (31%) too low and the 3 recombinations 0.28 eV (22%) too high. In rev-vdW-DF2, 29 differences between them of over 0.2 eV (0.87 on average) were 58% off, and 86% had the right sign. So rev-vdW-DF2 missed our pass mark (0.2 eV and 25%, with differences under 50% off and 85% right in sign). RPBE met it. Trends between faces are barely tested. No measured case had a halogen, a precursor or a large ligand, or was on Mo or a silicide.", "Against 9 binding energies of H, O and small molecules on Ru, Rh and Ir, derived from measurements, the mean absolute error was 0.33 eV (29% of the mean size) in rev-vdW-DF2, 0.49 (43%) in r²SCAN+rVV10, 0.33 (29%) in optB88-vdW and 0.29 (25%) in RPBE. In rev-vdW-DF2, all of them were too strong. RPBE's error is mostly that of NH₃ and two alkanes, which it binds too weakly or not at all. In rev-vdW-DF2, 7 differences between them of over 0.2 eV (0.61 on average) were 25% off, and 100% had the right sign. So rev-vdW-DF2 missed our pass mark (0.2 eV and 25%, with differences under 50% off and 85% right in sign). Trends between faces are barely tested. No measured case had a halogen, a precursor or a large ligand, or was on Mo or a compound."], "this_network": {"fragments": 54, "steps": {"with a saddle": 78, "with no saddle on their lowest proposed path": 3, "with an estimated top": 2, "dropped, since a fragment of theirs falls apart by itself": 2, "left out for want of a value": 1}, "layers": 12, "left_out": ["SiCl* + H* → HCl* + Si*"]}, "how_steps_are_given": "Each functional's list is the reaction energy and the barrier (electronic, in eV), and log10 of the rate constant per second at 200, 300 and 400 °C. All are for the bare face, and count from reactants that lie apart, so crowding changes them. A rate is the constant times each reactant's coverage, and a landing's is for one site at its dose's pressure. The bonds and the prefactor are rev-vdW-DF2's, and the prefactor goes with the electronic barrier at 300 °C. The lists of fastest steps rank only scissions, chosen transfers and desorption, and not additions or most other reverse steps, which may be faster.", "cycle": {"simulation": "rev-vdW-DF2's at 400 °C", "outcome": "no growth of TiSi2, with solid C favoured", "route": "A closed route for one unit of film, which doesn't run at any useful rate. It's pieced together from the commonest steps in any of that simulation's cycles, with a preference for taking up a co-reactant and for ordinary by-products.", "net": {"reaction": "Ti(CH3)Cl3(g) + 15/4 SiH2Cl2(g) → TiSi2(s) + 7/4 SiCl2(g) + 1/8 C2H4(g) + 3/4 CH4(g) + 7 HCl(g)", "electronic energy, and free energy at 200, 300 and 400 °C with each gas at 1 bar, in eV": {"rev-vdW-DF2": [6.76, 3.74, 3.15, 2.55], "r²SCAN+rVV10": [7.84, 4.82, 4.22, 3.63], "optB88-vdW": [7.5, 4.48, 3.89, 3.29], "RPBE": [6.75, 3.74, 3.14, 2.55]}, "agreement": "The functionals agree on the sign at 300 °C, where they differ by up to 1.08 eV, or 30% of its mean size.", "by_other_methods": {"about": "Enthalpy at 298 K, partly from measurement. The gases and the solid's free atoms are in each method, in Gaussians, with rev-vdW-DF2's vibrations. The atoms condense by their elements' measured enthalpies of sublimation (CRC Handbook, 2000), and a compound forms from its elements in rev-vdW-DF2. It has no spin–orbit coupling, whose lowering of a heavy atom would put deposition further downhill. No rate or simulation uses it. Against the tabulated enthalpies of 12 reductions of gaseous halides and oxides by H₂, the mean absolute error was 0.46 eV (20% of the mean size) in ωB97M-V, 0.55 (23%) in ωB97M(2) and 0.35 (15%) in CCSD(T). So ωB97M-V missed our pass mark (0.5 eV and 15%). On the 26 reactions by which the slabs' methods were checked, the mean absolute error was 0.72 eV (21% of the mean size) in ωB97M-V, 0.85 (25%) in ωB97M(2) and 0.32 (9.4%) in CCSD(T). On the 3 that burn ligands, the mean absolute error was 1.68 eV (2.7% of the mean size) in ωB97M-V, 1.68 (2.7%) in ωB97M(2) and 0.32 (2.1%) in CCSD(T) (on the 1 that gave a value). No scored case had Rh or Ir.", "enthalpy_at_25_°C_eV": {"CCSD(T)": 6.44, "ωB97M-V": 6.12, "ωB97M(2)": 6.41}}}, "doses": [{"dose": "Ti(CH3)Cl3", "sum": "Ti(CH3)Cl3(g) → TiCl3* + 3/4 CH4(g) + 1/8 C2*", "steps": [{"step": "Ti(CH3)Cl3(g) → Ti(CH3)Cl3*", "rev-vdW-DF2": [-3.15, 0.0, 3.8, 3.8, 3.7], "r²SCAN+rVV10": [-3.23, 0.0, 3.8, 3.8, 3.7], "optB88-vdW": [-3.13, 0.0, 3.8, 3.8, 3.7], "RPBE": [-1.48, 0.0, 3.8, 3.8, 3.7]}, {"step": "Ti(CH3)Cl3* → TiCl3* + CH3*", "note": "Its lowest proposed path had no saddle. Any further barrier is the height of a pose on that path over the lowest one.", "rev-vdW-DF2": [-0.87, 0.0, 13.0, 13.1, 13.1], "r²SCAN+rVV10": [-1.03, 0.0, 13.0, 13.1, 13.1], "optB88-vdW": [-0.91, 0.0, 13.0, 13.1, 13.1], "RPBE": [-1.11, 0.0, 13.0, 13.1, 13.1], "log10_prefactor": 13.1}, {"step": "CH3* → CH2* + H*", "times": "1/4", "rev-vdW-DF2": [0.02, 0.8, 5.5, 6.7, 7.6], "r²SCAN+rVV10": [0.04, 0.84, 5.0, 6.3, 7.3], "optB88-vdW": [0.06, 0.83, 5.1, 6.4, 7.4], "RPBE": [0.19, 0.89, 4.5, 5.9, 6.9], "bonds_at_the_saddle": "C–H 1.67 Å", "log10_prefactor": 13.7}, {"step": "CH2* → CH* + H*", "times": "1/4", "rev-vdW-DF2": [0.16, 0.8, 5.6, 7.0, 7.9], "r²SCAN+rVV10": [0.13, 0.88, 4.8, 6.2, 7.3], "optB88-vdW": [0.1, 0.83, 5.3, 6.7, 7.6], "RPBE": [0.25, 0.82, 5.4, 6.7, 7.7], "bonds_at_the_saddle": "C–H 1.66 Å", "log10_prefactor": 13.9}, {"step": "CH* → C* + H*", "times": "1/4", "rev-vdW-DF2": [0.74, 1.53, -1.9, 0.7, 2.6], "r²SCAN+rVV10": [0.84, 1.72, -4.0, -1.0, 1.1], "optB88-vdW": [0.7, 1.61, -2.8, 0.0, 2.0], "RPBE": [0.85, 1.56, -2.3, 0.4, 2.3], "bonds_at_the_saddle": "C–H 1.71 Å", "log10_prefactor": 14.2}, {"step": "CH3* + H* → CH4*", "times": "3/4", "rev-vdW-DF2": [-0.33, 0.63, 7.4, 8.5, 9.3], "r²SCAN+rVV10": [-0.35, 0.66, 7.1, 8.3, 9.1], "optB88-vdW": [-0.35, 0.63, 7.4, 8.5, 9.4], "RPBE": [-0.51, 0.54, 8.4, 9.3, 10.0], "bonds_at_the_saddle": "C–H 1.75 Å", "log10_prefactor": 14.1}, {"step": "CH4* → CH4(g)", "times": "3/4", "rev-vdW-DF2": [0.44, 0.44, 9.9, 10.6, 11.0], "r²SCAN+rVV10": [0.51, 0.51, 9.2, 10.0, 10.5], "optB88-vdW": [0.46, 0.46, 9.8, 10.4, 10.9], "RPBE": [0.04, 0.04, 13.0, 13.1, 13.1], "log10_prefactor": 14.5}, {"step": "2 C* → C2*", "times": "1/8", "rev-vdW-DF2": [-0.7, 0.98, 2.5, 4.3, 5.5], "r²SCAN+rVV10": [-0.61, 1.2, 0.1, 2.3, 3.9], "optB88-vdW": [-0.44, 1.04, 1.8, 3.7, 5.0], "RPBE": [-0.84, 0.9, 3.3, 5.0, 6.1], "bonds_at_the_saddle": "C–C 2.20 Å", "log10_prefactor": 12.9}]}, {"dose": "SiH2Cl2", "sum": "TiCl3* + 15/4 SiH2Cl2(g) + 1/8 C2* → TiSi2(s) + 7/4 SiCl2(g) + 1/8 C2H4(g) + 7 HCl(g)", "steps": [{"step": "TiCl3* → TiCl2* + Cl*", "rev-vdW-DF2": [-0.17, 0.72, 4.7, 6.1, 7.0], "r²SCAN+rVV10": [-0.11, 0.82, 3.7, 5.2, 6.3], "optB88-vdW": [-0.17, 0.77, 4.2, 5.6, 6.6], "RPBE": [-0.16, 0.88, 3.0, 4.7, 5.8], "bonds_at_the_saddle": "Ti–Cl 3.29 Å", "log10_prefactor": 12.4}, {"step": "SiH2Cl2(g) → SiH2Cl2*", "times": "15/4", "rev-vdW-DF2": [-1.65, 0.0, 4.9, 4.9, 4.8], "r²SCAN+rVV10": [-1.66, 0.0, 4.9, 4.9, 4.8], "optB88-vdW": [-1.58, 0.0, 4.9, 4.9, 4.8], "RPBE": [-0.65, 0.0, 4.9, 4.9, 4.8]}, {"step": "SiH2Cl2* → SiHCl2* + H*", "times": "15/4", "rev-vdW-DF2": [-0.55, 0.0, 12.5, 12.4, 12.4], "r²SCAN+rVV10": [-0.48, 0.0, 12.5, 12.5, 12.5], "optB88-vdW": [-0.56, 0.0, 12.4, 12.4, 12.4], "RPBE": [-0.4, 0.0, 12.5, 12.5, 12.4], "bonds_at_the_saddle": "Si–H 1.81 Å", "log10_prefactor": 12.4}, {"step": "SiHCl2* → SiHCl* + Cl*", "times": "15/4", "note": "Its lowest proposed path had no saddle. Any further barrier is the height of a pose on that path over the lowest one.", "rev-vdW-DF2": [-0.87, 0.0, 12.9, 12.7, 12.6], "r²SCAN+rVV10": [-1.06, 0.0, 13.0, 13.1, 13.1], "optB88-vdW": [-0.85, 0.0, 12.4, 12.4, 12.3], "RPBE": [-0.94, 0.0, 13.0, 13.1, 13.1], "log10_prefactor": 12.7}, {"step": "TiCl2* → TiCl* + Cl*", "rev-vdW-DF2": [0.85, 1.15, 0.5, 2.7, 4.2], "r²SCAN+rVV10": [0.92, 1.27, -0.7, 1.6, 3.3], "optB88-vdW": [0.84, 1.16, 0.4, 2.6, 4.1], "RPBE": [0.79, 1.19, 0.1, 2.3, 3.9], "bonds_at_the_saddle": "Ti–Cl 3.40 Å", "log10_prefactor": 12.8}, {"step": "SiHCl* → SiCl* + H*", "times": "15/4", "note": "In DFT further bonds parted beyond its top.", "rev-vdW-DF2": [0.33, 0.37, 9.5, 10.2, 10.6], "r²SCAN+rVV10": [0.37, 0.49, 8.3, 9.2, 9.8], "optB88-vdW": [0.33, 0.38, 9.4, 10.1, 10.5], "RPBE": [0.2, 0.4, 9.2, 9.9, 10.4], "bonds_at_the_saddle": "Si–H 2.22 Å", "log10_prefactor": 13.4}, {"step": "SiCl* → Cl* + Si*", "times": "2", "rev-vdW-DF2": [-1.02, 0.01, 12.1, 12.1, 12.1], "r²SCAN+rVV10": [-0.97, 0.02, 12.0, 12.0, 12.0], "optB88-vdW": [-1.07, 0.01, 12.1, 12.1, 12.1], "RPBE": [-0.91, 0.02, 12.0, 12.0, 12.1], "bonds_at_the_saddle": "Si–Cl 2.11 Å", "log10_prefactor": 12.2}, {"step": "TiCl* → Ti* + Cl*", "rev-vdW-DF2": [0.63, 0.82, 3.6, 5.2, 6.2], "r²SCAN+rVV10": [0.68, 0.88, 3.0, 4.7, 5.8], "optB88-vdW": [0.6, 0.81, 3.7, 5.2, 6.3], "RPBE": [0.62, 0.87, 3.2, 4.8, 5.9], "bonds_at_the_saddle": "Ti–Cl 5.00 Å", "log10_prefactor": 12.4}, {"step": "SiCl* + Cl* → SiCl2*", "times": "7/4", "rev-vdW-DF2": [0.21, 0.23, 9.3, 9.7, 10.0], "r²SCAN+rVV10": [0.21, 0.23, 9.2, 9.7, 10.0], "optB88-vdW": [0.27, 0.27, 8.8, 9.3, 9.7], "RPBE": [0.42, 0.43, 7.2, 8.0, 8.5], "bonds_at_the_saddle": "Si–Cl 2.56 Å", "log10_prefactor": 11.7}, {"step": "SiCl2* → SiCl2(g)", "times": "7/4", "rev-vdW-DF2": [3.43, 3.43, -18.3, -12.2, -7.9], "r²SCAN+rVV10": [3.86, 3.86, -23.0, -16.0, -11.1], "optB88-vdW": [3.34, 3.34, -17.4, -11.4, -7.2], "RPBE": [2.53, 2.53, -8.8, -4.3, -1.1], "log10_prefactor": 18.0}, {"step": "C2* + H* → CHC*", "times": "1/8", "rev-vdW-DF2": [-0.15, 0.78, 5.1, 6.6, 7.6], "r²SCAN+rVV10": [-0.16, 0.83, 4.6, 6.1, 7.2], "optB88-vdW": [-0.17, 0.81, 4.7, 6.2, 7.3], "RPBE": [-0.21, 0.79, 5.0, 6.5, 7.5], "bonds_at_the_saddle": "C–H 1.62 Å", "log10_prefactor": 13.4}, {"step": "CHC* + H* → CH2C*", "times": "1/8", "rev-vdW-DF2": [-0.49, 0.59, 6.8, 7.9, 8.7], "r²SCAN+rVV10": [-0.53, 0.59, 6.7, 7.9, 8.7], "optB88-vdW": [-0.55, 0.59, 6.8, 7.9, 8.7], "RPBE": [-0.68, 0.53, 7.4, 8.5, 9.2], "bonds_at_the_saddle": "C–H 1.72 Å", "log10_prefactor": 13.1}, {"step": "CH2C* + H* → CH2CH*", "times": "1/8", "rev-vdW-DF2": [-0.22, 0.53, 8.0, 8.9, 9.6], "r²SCAN+rVV10": [-0.28, 0.55, 7.8, 8.8, 9.5], "optB88-vdW": [-0.22, 0.58, 7.5, 8.5, 9.3], "RPBE": [-0.25, 0.54, 7.9, 8.9, 9.5], "bonds_at_the_saddle": "C–H 1.68 Å", "log10_prefactor": 13.6}, {"step": "CH2CH* + H* → C2H4*", "times": "1/8", "rev-vdW-DF2": [0.0, 0.85, 3.7, 5.3, 6.5], "r²SCAN+rVV10": [-0.04, 0.91, 3.1, 4.8, 6.1], "optB88-vdW": [-0.01, 0.86, 3.6, 5.3, 6.4], "RPBE": [-0.16, 0.77, 4.5, 6.0, 7.0], "bonds_at_the_saddle": "C–H 1.52 Å", "log10_prefactor": 12.8}, {"step": "C2H4* → C2H4(g)", "times": "1/8", "rev-vdW-DF2": [1.35, 1.35, 3.5, 5.9, 7.6], "r²SCAN+rVV10": [1.51, 1.51, 1.8, 4.5, 6.4], "optB88-vdW": [1.31, 1.31, 4.0, 6.3, 7.9], "RPBE": [0.65, 0.65, 11.0, 12.1, 12.8], "log10_prefactor": 17.8}, {"step": "Cl* + H* → HCl(g)", "times": "7", "note": "No minimum was found for HCl*, whose pieces stand for it.", "rev-vdW-DF2": [2.25, 2.25, -8.7, -4.5, -1.7], "r²SCAN+rVV10": [2.33, 2.33, -9.5, -5.2, -2.3], "optB88-vdW": [2.33, 2.33, -9.5, -5.2, -2.2], "RPBE": [1.76, 1.76, -3.4, -0.2, 2.0], "log10_prefactor": 15.3}, {"step": "Ti* → Ti(s)", "reaction_energy_eV": {"rev-vdW-DF2": -0.28, "r²SCAN+rVV10": -0.21, "optB88-vdW": -0.27, "RPBE": -0.27}}, {"step": "1/2 Ti(s) + Si* → 1/2 TiSi2(s)", "times": "2", "reaction_energy_eV": {"rev-vdW-DF2": -0.21, "r²SCAN+rVV10": -0.22, "optB88-vdW": -0.13, "RPBE": -0.18}}]}]}, "competing_reactions": {"fastest_steps_of_each_reactant_and_ligand": {"Ti(CH3)Cl3*": [{"step": "Ti(CH3)Cl3* → TiCl3* + CH3*", "values": "as above"}, {"step": "Ti(CH3)Cl3* → Ti(CH3)Cl2* + Cl*, with no saddle by assumption", "note": "Many starts of Ti(CH3)Cl3* fell apart as they relaxed on the learned potential PET-MAD, so the simulation lets it split and rejoin with no saddle, beside any path that has one. DFT didn't test that.", "reaction_energy_eV": {"rev-vdW-DF2": -0.88, "r²SCAN+rVV10": -1.0, "optB88-vdW": -0.95, "RPBE": -1.19}}, {"step": "Ti(CH3)Cl3* → Ti(CH3)Cl2* + Cl*", "rev-vdW-DF2": [-0.88, 0.18, 11.1, 11.4, 11.6], "r²SCAN+rVV10": [-1.0, 0.13, 11.6, 11.8, 12.0], "optB88-vdW": [-0.95, 0.17, 11.1, 11.4, 11.6], "RPBE": [-1.19, 0.13, 11.6, 11.8, 11.9], "bonds_at_the_saddle": "Ti–Cl 3.69 Å", "log10_prefactor": 12.9}, {"step": "Ti(CH3)Cl3* → Ti(CH3)Cl3(g)", "rev-vdW-DF2": [3.15, 3.15, -14.0, -8.4, -4.4], "r²SCAN+rVV10": [3.23, 3.23, -15.0, -9.1, -5.1], "optB88-vdW": [3.13, 3.13, -13.9, -8.3, -4.3], "RPBE": [1.48, 1.48, 3.7, 6.2, 8.0], "log10_prefactor": 19.3}], "SiH2Cl2*": [{"step": "SiH2Cl2* → SiHCl2* + H*", "values": "as above"}, {"step": "SiH2Cl2* → SiH2Cl* + Cl*", "rev-vdW-DF2": [-1.15, 0.36, 8.8, 9.5, 10.0], "r²SCAN+rVV10": [-1.28, 0.44, 7.9, 8.8, 9.4], "optB88-vdW": [-1.16, 0.31, 9.3, 9.9, 10.3], "RPBE": [-1.25, 0.31, 9.3, 9.9, 10.3], "bonds_at_the_saddle": "Si–Cl 3.73 Å", "log10_prefactor": 12.6}, {"step": "SiH2Cl2* → SiH2Cl2(g)", "rev-vdW-DF2": [1.65, 1.65, -0.8, 2.1, 4.2], "r²SCAN+rVV10": [1.66, 1.66, -1.0, 2.0, 4.1], "optB88-vdW": [1.58, 1.58, -0.2, 2.7, 4.7], "RPBE": [0.65, 0.65, 9.7, 10.9, 11.6], "log10_prefactor": 16.6}], "CH3*": [{"step": "CH3* → CH2* + H*", "values": "as above"}, {"step": "CH3* → CH3(g)", "rev-vdW-DF2": [2.33, 2.33, -7.0, -2.9, -0.1], "r²SCAN+rVV10": [2.25, 2.25, -6.2, -2.2, 0.5], "optB88-vdW": [2.3, 2.3, -6.7, -2.7, 0.2], "RPBE": [1.8, 1.8, -1.4, 1.7, 3.9], "log10_prefactor": 17.5}]}, "the_precursor_alone": {"about": "One dose and purge of the precursor on the clean face at 400 °C, in rev-vdW-DF2's simulation.", "gases_given_off_less_taken_up_per_nm2": {"Ti(CH3)Cl3(g)": -110, "H2(g)": 89, "TiCl3(g)": 73, "C2H2(g)": 33, "TiCl4(g)": 27, "CH3(g)": 22, "CH4(g)": 3.4}, "left_on_each_nm2": {"C2*": 8.1, "Si*": 0.14}, "doubt": "For its gases to leave at 400 °C, the model's crowding has to weaken their binding: TiCl3's by at least 1.8 eV. On a real face they may stay, or react in another way.", "one_of_its_routes": "Ti(CH3)Cl3(g) → TiCl3(g) + CH3(g)", "steps": [{"step": "Ti(CH3)Cl3(g) → Ti(CH3)Cl3*", "values": "as above"}, {"step": "Ti(CH3)Cl3* → TiCl3* + CH3*", "values": "as above"}, {"step": "TiCl3* → TiCl3(g)", "rev-vdW-DF2": [4.41, 4.41, -28.2, -20.2, -14.6], "r²SCAN+rVV10": [4.48, 4.48, -29.0, -20.9, -15.2], "optB88-vdW": [4.41, 4.41, -28.2, -20.2, -14.7], "RPBE": [3.15, 3.15, -14.9, -9.2, -5.3], "log10_prefactor": 18.5}, {"step": "CH3* → CH3(g)", "values": "as above"}]}, "by_thermodynamics": {"about": "Each reactant's most favourable overall reaction by itself or with the film, whatever its rate, among the calculated solids and this network's gases, by rev-vdW-DF2's free energy at 300 °C.", "Ti(CH3)Cl3": {"reaction": "1/4 TiSi2(s) + Ti(CH3)Cl3(g) → 1/2 SiC(s) + 1/2 TiC(s) + 3/4 TiCl4(g) + 3/2 H2(g)", "electronic energy, and free energy at 200, 300 and 400 °C with each gas at 1 bar, in eV": {"rev-vdW-DF2": [-0.47, -1.2, -1.3, -1.4], "r²SCAN+rVV10": [-0.39, -1.12, -1.22, -1.32], "optB88-vdW": [-0.52, -1.25, -1.35, -1.45], "RPBE": [0.02, -0.71, -0.81, -0.91]}, "agreement": "The functionals agree on the sign at 300 °C, where they differ by up to 0.54 eV, or 46% of its mean size."}, "SiH2Cl2": {"reaction": "1/2 TiSi2(s) + SiH2Cl2(g) → 2 Si(s) + 1/2 TiCl4(g) + H2(g)", "electronic energy, and free energy at 200, 300 and 400 °C with each gas at 1 bar, in eV": {"rev-vdW-DF2": [-0.24, -0.46, -0.5, -0.54], "r²SCAN+rVV10": [-0.2, -0.42, -0.46, -0.5], "optB88-vdW": [-0.43, -0.65, -0.69, -0.73], "RPBE": [-0.13, -0.35, -0.39, -0.43]}, "agreement": "The functionals agree on the sign at 300 °C, where they differ by up to 0.30 eV, or 59% of its mean size."}}, "decomposition_in_the_gas": {"method": "Single points in Gaussian bases in our DFT code, on PBE0-D3(BJ) structures, for the single steps that a search with the learned potential OrbMol-v2 found likeliest. Saddles have transition-state theory's rates, and bonds that break without one a ceiling, from rejoining at every collision. The rates are for 10 Pa of the vapour in 100 Pa of N2, and are forward ones alone, so less is lost where the products rejoin. Surfaces, chains and routes of several steps aren't counted, and can be far faster. Against 5 measured rates of silanes' and aluminium alkyls' eliminations at high pressure, the rates were off by a mean factor of 18.1 in ωB97M-V, 19.8 in PBE0-D3(BJ) and 86.0 in r²SCAN-D4. As free-energy barriers, in ωB97M-V, 8 differences between them of over 0.2 eV (0.68 on average) were 29% off, and 100% had the right sign. So ωB97M-V missed our pass mark (tenfold, with differences under 50% off and 85% right in sign). No transition metal's rate was checked, nor the slowing at low pressure. These rates aren't in the simulation.", "Ti(CH3)Cl3": {"fastest_at_400_°C": "Ti(CH3)Cl3 → TiCl3 + CH3", "log10 of a ceiling on the calculated channels' forward rate per second at 200, 300 and 400 °C": {"ωB97M-V": [-5.4, -1.9, 0.3], "PBE0-D3(BJ)": [-5.9, -2.3, 0.0], "r²SCAN-D4": [-7.2, -3.2, -0.7], "ωB97M(2)": [-7.0, -3.1, -0.6], "CCSD(T)": [-7.2, -3.2, -0.7]}}, "SiH2Cl2": {"fastest_at_400_°C": "SiH2Cl2 → SiHCl + HCl", "log10 of the calculated channels' forward rate per second at 200, 300 and 400 °C": {"ωB97M-V": [-18.9, -13.3, -9.4], "PBE0-D3(BJ)": [-17.4, -12.1, -8.4], "r²SCAN-D4": [-18.2, -12.7, -8.9], "ωB97M(2)": [-19.7, -14.0, -10.0], "CCSD(T)": [-19.3, -13.6, -9.7]}}}}, "simulated_growth": {"about": "Simulated every 25 °C. Growth is the metal's atoms a nm² in the last cycle, and counts from 0.15. It's unlimited, as in chemical vapour deposition, if it's over 30 or if a dose of the precursor by itself still deposits over a quarter as much after 200 to 1,900 s of it, on the shared steps, which lack any traps or routes that this cycle's add. That deposit may then still be changing, by tenfold or more. What one reactant deposits otherwise is named at about that share, and etching is a net loss of the metal. Such rates assume an endless supply of gas. Self-limited growth needn't be saturated, since the cycle may clear the residues that stop a reactant by itself. A window is where growth is self-limited, the metal's share of the deposit is within 9 at.% of the film's, the precursor doesn't go on depositing with its residues, and no foreign solid is named. One is named only if it's favoured at the end of every dose (in unlimited growth, of the precursor's), among the elements and the incomplete set of compounds, nearly all binary, that were calculated. The face also has to hold over one atom a nm² of each of its foreign elements, even if only in whole ligands, so a solid may be favoured within a window too. Of several, the one that gains most for each of its atoms is named, though another may be more stable. All four functionals put every checked deposition from a halide, a carbonyl or RuO4 too far uphill, by about half of its enthalpy's mean size, so a lack of growth, or etching, may be false even where they agree.", "doubt": "Any metal from the precursor by itself grows at this compound face's rates, though it would soon cover the face, so such growth may be false. The precursor's carbon has no sink in the model's main runs, so any that stays shuts the face, and limits the growth by assumption. A lack of deposition by the precursor alone, or a window's upper end, is therefore no sign that it's stable. In the other limit, if its carbon can also become graphite with no barrier, which may be too easy, the precursor alone first goes on depositing at 275 °C in rev-vdW-DF2. Only bare C atoms and chains become graphite, so any other fragments can jam the face, and delay that by over 100 K. TiCl3 leaves as fast as its vapour pressure in the model allows at 200 to 225 °C in r²SCAN+rVV10; 225 to 250 °C in optB88-vdW. That rate is an upper bound, and the pressure can be several powers of ten off, so any etching, onset or end of growth there is unsure. Near or below the simulated amounts of Si*, DFT's layers rebuild the face or react, so their saturation is unsure, and a real face may go on reacting.", "rev-vdW-DF2": {"outcomes": {"50 to 500 °C": "no growth of TiSi2, with solid C favoured", "525 to 650 °C": "no growth of TiSi2, with solid SiC favoured"}, "°C": [100, 150, 200, 250, 300, 350, 400], "Ti in a cycle": [0, 0, 0, 0, 0, 0, 0], "Si in a cycle": [0, 0, 0, 0, 0, 0, 0], "Ti from the precursor alone, with no sink for its carbon": [0, 0, 0, 0.0094, 0, 0, 0], "Ti from the precursor alone, if its residues can form solids, and its carbon graphite, with no barrier": [0, 0, 0, 0.14, 0.65, 4.5, 32], "C left in broken ligands by its first dose": [3.0, 3.4, 6.6, 6.9, 7.1, 8.1, 16], "at_400_°C_where_the_cycles_give_no_growth": {"left_on_each_nm2": {"Si*": 15, "C2*": 8.2}}}, "r²SCAN+rVV10": {"outcomes": {"50 to 75 °C": "no growth of TiSi2, with solid C favoured", "100 to 650 °C": "no growth of TiSi2, with solid SiC favoured"}, "°C": [100, 150, 200, 250, 300, 350, 400], "Ti in a cycle": [0, 0, 0, 0, 0, 0, 0], "Si in a cycle": [0, 0, 0, 0, 0, 0, 0], "Ti from the precursor alone, with no sink for its carbon": [0, 0, 0, 0.023, 0, 0, 0], "Ti from the precursor alone, if its residues can form solids, and its carbon graphite, with no barrier": [0, 0, 0, 0.007, 0.57, 1.9, 11], "C left in broken ligands by its first dose": [3.0, 3.0, 3.8, 7.5, 9.2, 12, 16], "at_400_°C_where_the_cycles_give_no_growth": {"left_on_each_nm2": {"Si*": 14, "C2*": 8.2}}}, "optB88-vdW": {"outcomes": {"50 to 250 °C": "no growth of TiSi2, with solid SiC favoured", "275 °C": "no growth of TiSi2, with solid C favoured", "300 to 375 °C": "no growth of TiSi2, with solid C favoured; the precursor by itself deposits more if its residues can form TiC", "400 to 550 °C": "no growth of TiSi2, with solid SiC favoured; the precursor by itself deposits more if its residues can form TiC", "575 to 650 °C": "no growth of TiSi2, with solid SiC favoured"}, "°C": [100, 150, 200, 250, 300, 350, 400], "Ti in a cycle": [0, 0, 0, 0, 0, 0, 0], "Si in a cycle": [0, 0, 0, 0, 0, 0, 0], "Ti from the precursor alone, with no sink for its carbon": [0, 0, 0, 0.016, 0.027, 0.35, 0], "the same if its residues can form solids": [0, 0, 0, 0.026, 0.53, 4.7, 31], "Ti from the precursor alone, if its residues can form solids, and its carbon graphite, with no barrier": [0, 0, 0, 0.027, 0.92, 5.0, 35], "C left in broken ligands by its first dose": [3.0, 3.1, 5.8, 6.5, 6.5, 4.0, 8.1], "at_400_°C_where_the_cycles_give_no_growth": {"left_on_each_nm2": {"Si*": 14, "C2*": 8.2}, "most_limiting_step": "CH3* → CH3(g), in the dose and purge of Ti(CH3)Cl3. Its barrier on the bare face is 2.30 eV. Made ten times faster both ways, it raises the growth a few cycles later from 1e-08 to 1.7e-08, the most of 1 tried that pile up no residue. Over the last 20 of 200 more cycles the mean growth is 8.5e-09 with that haste, and 5.5e-09 without."}}, "RPBE": {"outcomes": {"50 to 275 °C": "no growth of TiSi2, with solid C favoured", "300 °C": "self-limited growth, with solid SiC favoured", "325 °C": "self-limited growth, with solid SiC favoured; the precursor by itself deposits more if its residues can form TiC", "350 to 600 °C": "no growth of TiSi2, with solid C favoured; the precursor by itself deposits more if its residues can form TiC", "625 to 650 °C": "self-limited growth, with solid C favoured; the precursor by itself deposits more if its residues can form TiC"}, "°C": [100, 150, 200, 250, 300, 350, 400], "Ti in a cycle": [0, 0, 0, 0.044, 0.21, 0, 0], "Si in a cycle": [0, 0, 0.0069, 0.088, 0.42, 0, 0], "Ti from the precursor alone, with no sink for its carbon": [0, 0, 0.0055, 0, 0, 0, 0], "the same if its residues can form solids": [0, 0, 0.0055, 0.029, 0.1, 1.1, 8.7], "Ti from the precursor alone, if its residues can form solids, and its carbon graphite, with no barrier": [0, 0, 0.0051, 0.023, 0.11, 1.1, 7.7], "still_changing_in_the_last_cycle": "350 and 450 to 500 °C", "earlier_cycles_that_did_grow_where_the_last_doesn't,_if_ten_or_more": {"350 °C": 18}, "C left in broken ligands by its first dose": [3.7, 4.4, 5.8, 5.1, 3.7, 2.2, 5.4], "at_275_°C_where_the_cycles_give_no_growth": {"left_on_each_nm2": {"Si*": 13, "TiCl2*": 1.7, "C2*": 1.6, "TiCl3*": 0.48}}}, "rev-vdW-DF2, if every adsorbate crowds every other": {"50 to 275 °C": "no growth of TiSi2, with solid C favoured", "300 °C": "no growth of TiSi2, with solid C favoured; the precursor by itself deposits more if its residues can form TiC", "325 to 650 °C": "no growth of TiSi2"}, "rev-vdW-DF2, if a metal atom can join or leave the film with one halogen, as at a kink": {"50 to 500 °C": "no growth of TiSi2, with solid C favoured", "525 to 650 °C": "no growth of TiSi2, with solid SiC favoured"}}, "one_simulated_cycle": {"about": "Cycle 100 of rev-vdW-DF2's simulation at 400 °C, on each nm². Only the largest amounts are given.", "doses": [{"dose": "Ti(CH3)Cl3", "gases_given_off_less_taken_up": {}, "left_after_its_purge": {"Si*": 15, "C2*": 8.2}, "change_in_solids": {}}, {"dose": "SiH2Cl2", "gases_given_off_less_taken_up": {"SiH2Cl2(g)": -0.014, "SiCl2(g)": 0.013, "H2(g)": 0.013}, "left_after_its_purge": {"Si*": 15, "C2*": 8.2}, "change_in_solids": {}}]}, "simulated_window_up_to_400_°C": {"rev-vdW-DF2": "none", "r²SCAN+rVV10": "none", "optB88-vdW": "none", "RPBE": "none", "agreement": "No functional has one.", "rev-vdW-DF2, if every adsorbate crowds every other": "none", "rev-vdW-DF2, if the steps whose tops weren't found have no barrier": "none", "rev-vdW-DF2, if a metal atom can join or leave the film with one halogen, as at a kink": "none", "self-limited growth, without the window's other conditions": {"rev-vdW-DF2": "none", "r²SCAN+rVV10": "none", "optB88-vdW": "none", "RPBE": "300 to 325 °C"}}}